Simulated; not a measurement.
{"formula": "Sc6Bi3As2Te", "space_group": "C2/m", "property": "optical response and colour of a metal", "method": {"name": "r²SCAN", "program": "dft", "known_error": "In our tests on 21 metals, its reflectance near 633 nm missed the measured one by 4 percentage points in the median, but by 19 to 28 in copper, TiN and AuAl₂, and in an earlier test by 38 in VN."}, "notes": ["The spectrum is that of independent particles, without local fields or spin–orbit coupling. The free electrons' damping isn't calculated, but taken as 0.1 eV. The transitions between bands are smeared by 0.1 eV, and their lifetimes, which would smooth peaks and dips, are left out.", "A reflectance is a flat surface's at normal incidence, and the colour is that of its mirror reflection in daylight. They and ε are means over polarisations. The film is free-standing and has that mean ε, and the sunlight is AM1.5G. The sphere is far smaller than the wavelength, and a value for a range is a mean over photon energy.", "The lowest plasmon is taken as the first energy at which ε₁ rises through zero with an ε₂ under 2, or under 5 if that zero is sharp. The strongest peak of energy loss can lie far higher. Over 8 eV ε₁ often grazes zero, so the plasmon can be many eV wide, and another zero could have counted. Its energy hasn't been tested against measurement."], "values": {"unscreened_plasma_energy_of_free_electrons_eV": 2.87, "least_unscreened_plasma_energy_over_polarisations_eV": 2.62, "polarisation_of_plasmon_and_onset": "in the direction in which the crystal conducts best", "lowest_plasmon_eV": 16.14, "interband_onset_eV": null, "reflectance_percent": {"450 nm": 45, "550 nm": 42, "633 nm": 40, "650 nm": 40}, "permittivity_at_633_nm": {"ε1": 9.8, "ε2": 12}, "interband_ε2": {"0.5 eV": 4.7, "0.75 eV": 8.8, "1 eV": 12, "1.25 eV": 13, "1.5 eV": 14, "2 eV": 12, "3 eV": 15, "5 eV": 8.1}, "colour_CIELAB": {"L*": 71, "a*": -1, "b*": -4, "C*": 4}, "sunlight_absorbed_by_an_opaque_piece_percent": 57, "daylight_through_a_10_nm_film_percent": 31, "width_of_hyperbolic_range_eV": 0.0, "absorption_of_a_small_sphere_in_water_um2_per_um3": {"400 to 700 nm": 11, "700 to 1350 nm": 5.3}, "mean_interband_ε2_from_800_to_2500_nm": 11}, "structure": {"cell": {"a": 17.952, "b": 4.086, "c": 8.255, "beta": 103.74}, "sites": [["Sc", "4i", 0.1719, 0, 0.6064], ["Sc", "4i", 0.1742, 0, 0.0692], ["Sc", "4i", 0.4888, 0, 0.2417], ["Bi", "2a", 0, 0, 0], ["Bi", "4i", 0.3385, 0, 0.6679], ["As", "4i", 0.3314, 0, 0.1651], ["Te", "2c", 0, 0, 0.5]], "relaxed_in": "r²SCAN", "starting_structure": "a calculated one from the Alexandria database"}, "ground_state": {"method": "r²SCAN", "program": "dft", "energy_above_hull_meV_per_atom": 55, "magnetic_order": "none"}, "notes_on_the_results": {"notes": ["The free electrons' plasma energy is 2.87 eV (3.0 along b, 2.9 at 40° from c and 2.6 at 26° from a). The plasmon is given for light polarised in the direction in which the crystal conducts best. That polarisation's ε₁ first rises through zero at 0.65 eV, but with an ε₂ of 11 that is too damped to count as a plasmon. The lowest zero that is sharp, or has little loss, is the plasmon at 16.14 eV.", "Up to 8 eV, the mean ε₂ of the transitions between bands has a local peak of 16 at 2.6 eV. For light polarised in the direction in which the crystal conducts best, the ε₂ of the transitions between bands is already over 1 at 0.3 eV, the lowest energy that is looked at, so no onset is given. A clear window, in which it stays under 1 just above the plasmon, is looked for only where the plasmon lies under 5 eV.", "At 633 nm, depending on the polarisation, the reflectance runs from 37 to 46%, a contrast of 9 points.", "Between 0.5 and 5 eV, a small sphere of it in water absorbs with its most prominent peak at 0.58 eV, where its cross-section for each volume is 6.6 μm² per μm³ and ε is −1.6 + 7.3i for the polarisation that absorbs most. By 5 eV that cross-section has risen further, to 60. The sphere's plasmon needs ε₁ near −3.5 and a small ε₂.", "From 3.40 eV to 3.66 eV, ε₁ is negative for one polarisation and positive for another, and that is the widest of several such stretches. But to count as hyperbolic it has to be larger in size than ε₂ in both, and no such range is 0.05 eV wide. Within that stretch it comes nearest at 3.52 eV, where ε is −0.51 + 12i at 50° from a and 2.6 + 12i at 37° from c."]}, "run_times": {"this_property": ["r²SCAN single point with independent-particle optics (12 atoms, 240 k-points, 120-point k-mesh for the optics, 192 bands, k·p interpolation between the k-points): 59 s on 16 vCPUs (AMD EPYC)."]}}